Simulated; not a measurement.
{"formula": "TiS3", "space_group": "P2_1/m", "property": "the gap and the moments in a hybrid functional", "method": {"name": "a hybrid functional, starting from the crystal as relaxed in r²SCAN+rVV10", "program": "dft", "settings": {"hybrid": "B3LYP"}, "run_in": "B3LYP", "as_run": ["The DFT code calculated the crystal as relaxed in r²SCAN+rVV10, with no atom moved, in B3LYP, which has 20% exact exchange at every range, with parameters fitted to molecules."], "in_general": "Bands and any moments are made self-consistent in the hybrid from the ground state's magnetic order, with atoms held and without spin–orbit coupling. The less a crystal screens, the more exact exchange it needs. In our tests against 125 nonmagnetic solids' measured gaps, HSE06 was mostly nearer where PBE0 gave under 5 eV, which averaged 0.5 too wide. PBE0 was nearer above. Beyond 6.5 eV both fell short. The DFT code gives the levels and the moments, and our own scripts find the band edges among them."}, "notes": ["The DFT code calculated the crystal as relaxed in r²SCAN+rVV10, with no atom moved, in B3LYP, which has 20% exact exchange at every range, with parameters fitted to molecules."], "values": {"band_gap_by_B3LYP_in_eV": 1.56}, "structure": {"cell": {"a": 4.996, "b": 3.402, "c": 8.818, "beta": 97.44}, "sites": [["Ti", "2e", 0.2155, 0.25, 0.3476], ["S", "2e", 0.0293, 0.25, 0.822], ["S", "2e", 0.6227, 0.25, 0.8254], ["S", "2e", 0.7381, 0.25, 0.4498]], "relaxed_in": "r²SCAN+rVV10", "starting_structure": "a measured one from the Crystallography Open Database"}, "notes_on_the_results": {"notes": ["Band gap (B3LYP): 1.56 eV, indirect, from Γ to the zone-boundary point k = (0, 0, 0.5). The least direct gap is 1.58 eV, at the zone-boundary point k = (0, 0, 0.5). r²SCAN+rVV10's own gap is 0.48 eV, and its least direct gap is 0.51 eV. Here k is in the reciprocal axes of the conventional cell."]}, "run_times": {"this_calculation": ["B3LYP single point (8 atoms, 120 k-points): 28 s on 16 vCPUs (AMD EPYC).", "B3LYP single point with band energies (8 atoms, 120 k-points, bands at 2 k-points): 75 s on 16 vCPUs (Intel Xeon).", "Together these used 27 vCPU-minutes."]}}